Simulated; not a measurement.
{"formula": "LaIrAl", "space_group": "Pnma", "property": "orbital make-up of the electronic states", "method": {"name": "r²SCAN, with Löwdin's projections of the states", "program": "our DFT code", "known_error": "In our tests on 61 crystals, our DFT code and VASP agreed within 0.05 eV on a centre and 1 point on a share nine times in ten, but another choice of orbitals often changes a share by 10 to 60% of itself, and typically moves a centre by 0.1 eV, or by 0.3 for an early metal's d and 0.7 for a metal's p."}, "notes": ["Our DFT code projects the states on free atoms' orbitals, made orthogonal by Löwdin's method, and our own script averages over energy, so counts and shares are approximate.", "A shell's centre is the mean energy of the middle 80% of its filled states, over all its element's atoms, and its marks are the means around their 10% and 90% points. Its count includes its share of the bonds, so a formally empty shell has one too.", "Energies are from the Fermi level, and states are counted down to −12 eV, or −17 for La 5d and Al 3p. A shell may have gaps between its marks, so its centre is a mean and needn't be a level. Weight in a distant band can pull a mark far out, and the centre too.", "Densities of states are of both spins, and are converged to about 5%, except beside narrow peaks and in dips. Those at the Fermi level are averaged over about 0.1 eV, so beside a steep edge they take in its tail.", "The rest of the states lies in shells that aren't named, such as most elements' outer s, or in no orbital, as between the atoms. Most metals' empty p shells aren't projected on, so their neighbours' counts and shares take in part of that weight.", "The d shell of La is wide enough to take in part of the neighbours' states, so its weight in the filled states and at the Fermi level can be too high.", "The f shell of La is empty in the free atom, so its count is mixed in from other states, and its weight in the filled states and at the Fermi level depends much on the projection.", "These states are calculated without spin–orbit coupling, which would split Ir 5d."], "structure": {"cell": {"a": 7.647, "b": 4.705, "c": 6.988}, "sites": [["La", "4c", 0.0382, 0.25, 0.175], ["Ir", "4c", 0.3513, 0.25, 0.9283], ["Al", "4c", 0.1782, 0.25, 0.6135]], "relaxed_in": "r²SCAN", "starting_structure": "a calculated one from the Open Quantum Materials Database"}, "values": {"filled_shells": {"La 5d": {"electrons_per_atom": 2.3, "centre_eV": -2.51, "lower_mark_eV": -5.7, "upper_mark_eV": -0.3}, "La 4f": {"electrons_per_atom": 0.2, "centre_eV": -1.92, "lower_mark_eV": -4.0, "upper_mark_eV": -0.3}, "Ir 5d": {"electrons_per_atom": 8.1, "centre_eV": -2.68, "lower_mark_eV": -4.2, "upper_mark_eV": -1.4}, "Al 3p": {"electrons_per_atom": 1.9, "centre_eV": -2.8, "lower_mark_eV": -6.0, "upper_mark_eV": -0.5}}, "states_at_the_fermi_level_per_eV_per_atom": 0.57, "mean_states_per_eV_per_atom_in_ranges_from_the_fermi_level": {"−1.5 to 0 eV": 0.6, "−0.3 to 0 eV": 0.62, "0 to 0.3 eV": 0.53, "0 to 1.5 eV": 0.49}, "shares_at_the_fermi_level_percent": {"La 5d": 39, "Al 3p": 26, "Ir 5d": 18, "La 4f": 4, "the rest": 12}, "states_at_the_fermi_level_per_eV_per_atom_of_its_element": {"La 5d": 0.68, "La 4f": 0.077, "Ir 5d": 0.32, "Al 3p": 0.45}}, "ground_state": {"method": "r²SCAN", "program": "our DFT code", "energy_above_hull_meV_per_atom": 15, "magnetic_order": "none"}, "notes_on_the_results": {"notes": ["Within 1.5 eV of the Fermi level the density of states, per eV and atom and averaged over about 0.1 eV, is highest (0.80) at −1.25 eV. Within 1.5 eV of the Fermi level it is lowest (0.14) at +0.75 eV.", "The remaining notes are on the crystal's structure and ground state.", "The crystal lies 15 meV per atom above another structure of this formula, one built by analogy with a form of CeIrAl, in space group Pnma too but with its atoms arranged differently."]}, "run_times": {"this_property": ["Our DFT code, r²SCAN single point with density of states (12 atoms, 200 k-points, 1,260-point k-mesh for the density of states): 32 s on 16 vCPUs (AMD EPYC)."]}}